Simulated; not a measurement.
{"material": "Hf0.5Zr0.5O2 with Mg on 3.12% of the cation sites and compensating vacancies on 1.56% of the O sites, stress-free", "series": ["Hf0.5Zr0.5O2 with 1 X on cation sites and 1 anion vacancy, in a cell of 32 formula units, stress-free: the element X changes", "Fluorite oxides with 1 Mg on cation sites and 1 anion vacancy, in a cell of 32 formula units, stress-free: the host changes", "Hf0.5Zr0.5O2 with n Mg on cation sites and n anion vacancies, in a cell of 32 formula units, stress-free: the number n changes"], "method": "Plane-wave PAW DFT in our DFT code, with static nuclei, in a neutral periodic cell of 32 formula units, Zr16Hf15MgO63. Structures were searched with the learned potential PET-MAD, which also proposed the steps, and relaxed on r²SCAN+rVV10's forces at the k-point (¼, ¼, ¼). Values in r²SCAN, PBEsol and LDA are each relaxed again in that functional, on its own lattice, and HSE06's are single points on the r²SCAN+rVV10 structures. Energies, gaps and charges are taken on four k-points that include Γ, after a search for lower electronic states, which also tries spin in the main method, and in the others if the gap is narrow. A gap is between the last filled and the first empty level there, a defect's included. The smooth cutoff is centred at 570 eV, or 510 eV in HSE06. The cell's edges are free and its angles held. The polar phase's long axis is a, its polar and spacer layers alternate along b, and its polar axis is c. Space groups are those of the pure oxides. The starting state was tested for a plateau by relaxing its atoms further, towards 0.001 eV/Å, and then its cell if they moved, and any fall of over 0.5 meV per formula unit was kept. The reversed states and any minimum on a route weren't tested so. The cations are in one fixed quasi-random arrangement. Coordinations are Hoppe's effective ones, with their weighted bond lengths. The dopants' and vacancies' sites aren't searched again in the reversed state, so it can differ in energy. Uniform reversal is a climbing elastic band on which the rows of anions along c are held in step, as is the ions' net shift along a and b. The atoms are otherwise free. A barrier is its top over the starting state. That top wasn't tested for a second unstable direction, so a lower way may lie beside it. The polarisation is half the charge that a reversal moves along c, by Berry phases. Those phases, and the images' and the reversed state's energies, are at (¼, ¼, ¼). The steepest slope is the field along c at which the band's own path would run downhill throughout. Nothing is relaxed in a field, so it only estimates the intrinsic coercive field. Real films switch by nuclei and moving walls, at lower fields. The free path holds no atoms, and its barrier depends on the cell's size. It was searched with PET-MAD, on which its way between the saddles rests. The other methods have only the saddle that is highest in the main one.", "known_errors": ["The checks against measurements give mean differences, for r²SCAN+rVV10 unless another method is named. Our marks were set beforehand. A value's is in brackets, and changes between compositions or stresses have to be within 50% of their size, with 80% going the right way.", "The polarisation by the tetragonal route, against spontaneous ones inferred from Y-doped HfO2 films: 12% off on 3 values (mark 20%). This met our marks.", "That polarisation, against √3 times the remanent one of (111) HfO2 films with Ce, Y or Zr: 2.1 times as large on 5 values (mark 20%); the changes are 46% off; 2 of 2 go the right way. This missed our marks. A remanent value counts only the part of a film that is polar and switches.", "The steepest slope of a uniform reversal's energy against its polarisation, on the route where it's least, against the coercive fields along c of (111) HfO2 films with Ce, Y or Zr: 7.7 times as large on 5 values (mark 50%). This missed our marks. Films switch by nuclei and moving walls.", "Barriers have no measured values. Other dopants weren't checked, nor the effects of vacancies or strain.", "VASP's r²SCAN+rVV10 differs by 4% on 22 barriers (of 74 meV per formula unit on average).", "In undoped crystals, on 24 barriers (of 106 meV per formula unit on average), the differences from the RPA are 5% for r²SCAN+rVV10, 7% for r²SCAN, 5% for PBEsol, 9% for LDA and 12% for HSE06.", "The free path is searched twice, the second time harder, and the lower sound one is kept. ", "Our DFT code warns that the Berry phases' mesh is coarse, but 2×2×4 k-points changed 15 polarisations by 0.3% at most.", "Another quasi-random arrangement of the dopants changed 48 uniform barriers by 11% on average, and 37 meV per formula unit at most."], "starting_state": {"r²SCAN+rVV10": {"a_b_c_A": [5.241, 5.038, 5.075], "volume_per_cation_site_A3": 33.5, "by_element": {"Mg": {"coordination": 5.5, "bond_A": 2.104, "bader_charge_e": 1.77}, "Hf": {"coordination": 6.7, "bond_A": 2.128, "bader_charge_e": 2.73}, "Zr": {"coordination": 6.7, "bond_A": 2.143, "bader_charge_e": 2.69}, "O": {"coordination": 3.4, "bond_A": 2.134, "bader_charge_e": -1.36}}, "mean_anion_shifts_from_fluorite_A": {"tetragonal_along_a": 0.343, "polar_along_c": 0.273, "antipolar_along_c": 0.271}}, "gap_eV": {"r²SCAN+rVV10": 4.1, "HSE06": 5.25}}, "uniform_reversal": {"by the tetragonal structure": {"motion": "The threefold oxygens go back through their fluorite sites, and the same layers end polar.", "barrier_meV_per_formula_unit": {"r²SCAN+rVV10": 48.3, "r²SCAN": 48.8, "PBEsol": 45.9, "LDA": 42.2, "HSE06": 46.4}, "polarisation_uC_per_cm2": {"r²SCAN+rVV10": 49.6, "r²SCAN": 47.9, "PBEsol": 50.3, "LDA": 52.1}, "steepest_slope_as_a_field_there_and_back_MV_per_cm": {"r²SCAN+rVV10": [11.4, 10.3], "r²SCAN": [11.3, 10.4], "PBEsol": [11.1, 9.9], "LDA": [10.7, 9.8]}, "reversed_state's_energy_meV_per_formula_unit": {"r²SCAN+rVV10": 10.4, "r²SCAN": 10.4, "PBEsol": 9.3, "LDA": 9.6}, "r²SCAN+rVV10": {"tetragonal_minimum": "yes", "anions'_mean_travel_against_the_cations_A": 0.538, "effective_charge_of_an_anion_over_that_travel_e": -1.96, "images": {"charge_switched_uC_per_cm2": [0.0, 6.5, 12.9, 20.1, 29.6, 36.6, 47.1, 59.7, 70.4, 78.5, 85.9, 92.7, 99.2], "energy_meV_per_formula_unit": [0.0, 6.2, 20.6, 36.0, 43.5, 41.2, 37.5, 42.9, 48.2, 44.0, 31.3, 17.1, 10.4], "largest_force_left_eV_per_A": 0.03}}, "top": {"r²SCAN+rVV10": {"a_b_c_A": [5.208, 5.067, 5.074], "volume_per_cation_site_A3": 33.47, "by_element": {"Mg": {"coordination": 5.3, "bond_A": 2.1, "bader_charge_e": 1.77}, "Hf": {"coordination": 6.3, "bond_A": 2.122, "bader_charge_e": 2.73}, "Zr": {"coordination": 6.4, "bond_A": 2.141, "bader_charge_e": 2.69}, "O": {"coordination": 3.2, "bond_A": 2.131, "bader_charge_e": -1.36}}, "mean_anion_shifts_from_fluorite_A": {"tetragonal_along_a": 0.285, "polar_along_c": -0.102, "antipolar_along_c": -0.085}}, "gap_eV": {"r²SCAN+rVV10": 4.45, "HSE06": 5.6}}}, "with the layers changing roles": {"motion": "The spacer layers turn polar as the polar ones turn into spacers. Halfway is the Pbcn structure, or the tetragonal one where the antipolar shift vanishes.", "barrier_meV_per_formula_unit": {"r²SCAN+rVV10": 103.4, "r²SCAN": 76.6, "PBEsol": 101.8, "HSE06": 63.3}, "HSE06_along_the_band": {"about": "The r²SCAN+rVV10 top is image 8, where the start is 0. HSE06 was run on each inner image whose r²SCAN+rVV10 energy over the start is positive and exceeds 80% of HSE06's at that top, and its highest counts as its top. Its own path wasn't relaxed.", "energy_by_image_meV_per_formula_unit": {"2": 33.9, "3": 53.9, "4": 56.1, "5": 49.6, "6": 41.8, "7": 44.4, "8": 58.3, "9": 63.3, "10": 45.9}}, "another_way": "In r²SCAN+rVV10 this band keeps an antipolar shift halfway, as the Pbcn structure does. A second band to the same state, begun by the tetragonal structure, has a barrier of 56.2 meV per formula unit. So this route's other values aren't for the lowest way to that state.", "polarisation_uC_per_cm2": {"r²SCAN+rVV10": 50.6, "r²SCAN": 48.4, "PBEsol": 50.8, "LDA": 52.9}, "steepest_slope_as_a_field_there_and_back_MV_per_cm": {"r²SCAN+rVV10": [17.6, 14.5], "r²SCAN": [14.2, 11.7], "PBEsol": [17.0, 14.0]}, "reversed_state's_energy_meV_per_formula_unit": {"r²SCAN+rVV10": 17.7, "r²SCAN": 17.4, "PBEsol": 18.4, "LDA": 20.4}, "no_field": "In LDA the band takes another way, or is too irregular for one.", "antipolar_shift_near_halfway_A": {"r²SCAN+rVV10": 0.34, "r²SCAN": 0.38, "PBEsol": 0.33, "LDA": 0.04}, "r²SCAN+rVV10": {"anions'_mean_travel_against_the_cations_A": 0.548, "effective_charge_of_an_anion_over_that_travel_e": -1.96, "images": {"charge_switched_uC_per_cm2": [0.0, 10.2, 21.2, 31.3, 39.7, 45.9, 46.4, 52.1, 55.1, 66.1, 78.1, 90.6, 101.1], "energy_meV_per_formula_unit": [0.0, 14.3, 51.9, 84.3, 98.9, 101.4, 101.7, 101.6, 103.5, 94.3, 63.3, 29.6, 17.7], "largest_force_left_eV_per_A": 0.04}}, "top": {"r²SCAN+rVV10": {"a_b_c_A": [5.525, 5.023, 5.146], "volume_per_cation_site_A3": 35.7, "by_element": {"Mg": {"coordination": 4.9, "bond_A": 2.052, "bader_charge_e": 1.76}, "Hf": {"coordination": 5.7, "bond_A": 2.077, "bader_charge_e": 2.73}, "Zr": {"coordination": 5.6, "bond_A": 2.095, "bader_charge_e": 2.69}, "O": {"coordination": 2.9, "bond_A": 2.087, "bader_charge_e": -1.36}}, "mean_anion_shifts_from_fluorite_A": {"tetragonal_along_a": 0.479, "polar_along_c": -0.03, "antipolar_along_c": 0.303}}, "gap_eV": {"r²SCAN+rVV10": 4.28, "HSE06": 5.46}}}, "across the cation planes": {"motion": "The threefold oxygens go on through a plane of cations, by the Pbcm structure. That moves charge the opposite way to the other two routes.", "barrier_meV_per_formula_unit": {"r²SCAN+rVV10": 143.6, "r²SCAN": 154.7, "PBEsol": 146.1, "LDA": 143.8, "HSE06": 171.5}, "polarisation_uC_per_cm2": {"r²SCAN+rVV10": 66.3, "r²SCAN": 67.5, "PBEsol": 66.0, "LDA": 66.0}, "steepest_slope_as_a_field_there_and_back_MV_per_cm": {"r²SCAN+rVV10": [15.5, 15.5], "r²SCAN": [16.3, 16.3], "PBEsol": [16.0, 16.0], "LDA": [16.1, 16.2]}, "reversed_state's_energy_meV_per_formula_unit": {"r²SCAN+rVV10": 0.7, "r²SCAN": 0.7, "PBEsol": 0.6, "LDA": 0.4}, "r²SCAN+rVV10": {"anions'_mean_travel_against_the_cations_A": 0.703, "effective_charge_of_an_anion_over_that_travel_e": -2.0, "images": {"charge_switched_uC_per_cm2": [0.0, 8.1, 18.4, 31.9, 48.2, 66.3, 84.4, 100.7, 114.2, 124.4, 132.6], "energy_meV_per_formula_unit": [0.0, 8.8, 35.4, 78.6, 123.6, 143.4, 123.8, 79.2, 36.0, 9.4, 0.7], "largest_force_left_eV_per_A": 0.07}}, "top": {"r²SCAN+rVV10": {"a_b_c_A": [5.268, 4.994, 4.985], "volume_per_cation_site_A3": 32.79, "by_element": {"Mg": {"coordination": 5.0, "bond_A": 2.027, "bader_charge_e": 1.76}, "Hf": {"coordination": 6.1, "bond_A": 2.113, "bader_charge_e": 2.72}, "Zr": {"coordination": 6.0, "bond_A": 2.121, "bader_charge_e": 2.67}, "O": {"coordination": 3.1, "bond_A": 2.103, "bader_charge_e": -1.35}}, "mean_anion_shifts_from_fluorite_A": {"tetragonal_along_a": 0.353, "polar_along_c": 0.614, "antipolar_along_c": 0.613}}, "gap_eV": {"r²SCAN+rVV10": 3.91, "HSE06": 5.02}}}}, "easiest_uniform_route": {"r²SCAN+rVV10": "by the tetragonal structure", "r²SCAN": "by the tetragonal structure", "PBEsol": "by the tetragonal structure", "HSE06": "by the tetragonal structure", "note": "r²SCAN+rVV10 counts the second band with the layers changing roles. The other methods have only the first bands."}, "lowest_free_path_found": {"search": "PET-MAD relaxed 14 paths, towards 3 reversed states. The one that was kept, by its r²SCAN+rVV10 top, began as the route by the tetragonal structure, taken as a moving front. It has 2 high summits in PET-MAD, of which r²SCAN+rVV10 refined 1. No path began from the second, lower band with the layers changing roles, which might have led to a lower one.", "barrier_meV_per_formula_unit": {"r²SCAN+rVV10": 44.9, "r²SCAN": 45.8, "PBEsol": 42.7, "LDA": 37.7, "HSE06": 43.8}, "note": "Its rows of oxygen are in step at its top, as at a saddle of uniform reversal, though a single atom can lead the motion there. That top is lower than the bands above found.", "r²SCAN+rVV10": {"barrier_eV_per_cell": 1.44, "rows_of_oxygen_at_the_top": {"under a fifth of the way": 0, "on their way": 8, "over four fifths of the way": 0}}, "top": {"r²SCAN+rVV10": {"a_b_c_A": [5.2, 5.066, 5.074], "volume_per_cation_site_A3": 33.42, "by_element": {"Mg": {"coordination": 5.2, "bond_A": 2.099, "bader_charge_e": 1.77}, "Hf": {"coordination": 6.4, "bond_A": 2.125, "bader_charge_e": 2.73}, "Zr": {"coordination": 6.5, "bond_A": 2.144, "bader_charge_e": 2.69}, "O": {"coordination": 3.3, "bond_A": 2.134, "bader_charge_e": -1.36}}, "mean_anion_shifts_from_fluorite_A": {"tetragonal_along_a": 0.279, "polar_along_c": -0.089, "antipolar_along_c": -0.07}}, "gap_eV": {"r²SCAN+rVV10": 4.52, "HSE06": 5.67}}}, "changes": {"from": "Hf0.5Zr0.5O2, stress-free", "the barrier to uniform reversal by the tetragonal structure, in meV per formula unit": {"r²SCAN+rVV10": -13.9, "r²SCAN": -12.3, "PBEsol": -13.3, "LDA": -14.7, "HSE06": -13.0, "methods_agree_on_the_sign": "yes"}, "the barrier to uniform reversal with the layers changing roles, in meV per formula unit": {"r²SCAN+rVV10": 5.1, "r²SCAN": 6.5, "PBEsol": 4.5, "HSE06": 9.0, "methods_agree_on_the_sign": "yes among these, but there is no value in LDA"}, "the barrier to uniform reversal across the cation planes, in meV per formula unit": {"r²SCAN+rVV10": -4.6, "r²SCAN": -7.1, "PBEsol": -6.3, "LDA": -4.5, "HSE06": -10.0, "methods_agree_on_the_sign": "yes"}, "the barrier on the lowest free path found, in meV per formula unit": {"methods_agree_on_the_sign": "yes", "note": "The two paths lead to different reversed states, by different routes, which the methods can rank differently. The two paths differ in kind, as only one has its rows in step at its top."}, "the polarisation that reverses by the tetragonal structure, in μC/cm²": {"r²SCAN+rVV10": -4.2, "r²SCAN": -4.1, "PBEsol": -4.2, "LDA": -4.6, "methods_agree_on_the_sign": "yes"}, "the polarisation that reverses across the cation planes, in μC/cm²": {"r²SCAN+rVV10": -1.0, "r²SCAN": -1.0, "PBEsol": -1.0, "LDA": -0.7, "methods_agree_on_the_sign": "yes"}}, "r²SCAN+rVV10_structure_at_the_top_by_the_tetragonal_structure": {"cell_A": [[10.415, 0.0, 0.0], [0.0, 10.134, 0.0], [0.0, 0.0, 10.148]], "fractional_positions": {"Mg": "0.9993 0.0177 0.0407", "Hf": "0.9909 0.0043 0.5277; 0.0086 0.2376 0.7822; 0.9939 0.4925 0.5156; 0.0109 0.7556 0.2681; 0.2369 0.2464 0.5284; 0.2463 0.7515 0.5235; 0.5016 0.2490 0.2755; 0.5071 0.2540 0.7756; 0.4914 0.5068 0.0315; 0.4890 0.5017 0.5216; 0.5058 0.7469 0.2802; 0.7421 0.0130 0.7639; 0.7481 0.2418 0.0231; 0.7458 0.2502 0.5168; 0.7409 0.7440 0.0325", "Zr": "0.0054 0.2427 0.2717; 0.9898 0.5071 0.0270; 0.0173 0.7323 0.7590; 0.2530 0.0018 0.2696; 0.2562 0.0058 0.7813; 0.2433 0.2472 0.0244; 0.2498 0.5049 0.2747; 0.2612 0.5042 0.7799; 0.2408 0.7543 0.0245; 0.4969 0.0050 0.0266; 0.4886 0.0094 0.5247; 0.5131 0.7482 0.7754; 0.7556 0.9982 0.2655; 0.7516 0.5002 0.2757; 0.7570 0.5023 0.7719; 0.7529 0.7505 0.5249", "O": "0.1477 0.1304 0.1557; 0.0992 0.1161 0.4013; 0.1410 0.1112 0.6491; 0.1080 0.1126 0.9026; 0.0882 0.3708 0.1322; 0.1531 0.3674 0.3861; 0.0806 0.3516 0.6271; 0.1647 0.3539 0.8715; 0.1416 0.6250 0.1451; 0.0988 0.6188 0.3942; 0.1504 0.6163 0.6458; 0.1092 0.6078 0.8941; 0.0987 0.8736 0.1335; 0.1630 0.8597 0.3756; 0.0911 0.8557 0.6168; 0.1495 0.8567 0.8709; 0.3968 0.1354 0.1459; 0.3482 0.1357 0.3963; 0.3913 0.1403 0.6476; 0.3580 0.1366 0.8973; 0.3371 0.3934 0.1279; 0.4045 0.3899 0.3774; 0.3344 0.3916 0.6261; 0.4143 0.3937 0.8811; 0.3932 0.6380 0.1485; 0.3513 0.6338 0.3955; 0.4019 0.6373 0.6451; 0.3580 0.6382 0.8973; 0.3451 0.8915 0.1266; 0.4097 0.8882 0.3816; 0.3396 0.8916 0.6298; 0.4130 0.8906 0.8791; 0.6449 0.1167 0.1426; 0.5999 0.1193 0.3927; 0.6400 0.1334 0.6429; 0.6035 0.1190 0.8921; 0.5881 0.3623 0.1320; 0.6493 0.3666 0.3862; 0.5883 0.3799 0.6401; 0.6658 0.3593 0.8799; 0.6391 0.6176 0.1538; 0.6011 0.6215 0.4047; 0.6540 0.6342 0.6557; 0.6075 0.6186 0.9043; 0.5944 0.8639 0.1360; 0.6615 0.8621 0.3823; 0.5980 0.8824 0.6392; 0.6766 0.8670 0.8859; 0.8898 0.1403 0.1490; 0.8497 0.1221 0.3998; 0.8897 0.1316 0.6466; 0.8551 0.1174 0.8944; 0.8344 0.3934 0.1237; 0.8994 0.3759 0.3804; 0.8338 0.3891 0.6243; 0.9135 0.3880 0.8776; 0.8908 0.6349 0.1512; 0.8491 0.6226 0.4015; 0.9025 0.6212 0.6430; 0.8615 0.6525 0.8943; 0.8479 0.8865 0.1217; 0.9074 0.8776 0.3906; 0.8539 0.8769 0.6622"}}, "notes_on_the_results": {"doubts": ["In LDA the band with the layers changing roles settled on another way than in r²SCAN+rVV10, so its top (52.3 meV per formula unit) isn't counted as this route's barrier."]}, "run_times": ["tighter r²SCAN+rVV10 relaxations of the phases in our DFT code, 5 runs (95 atoms): 71 to 122 s each on 8 vCPUs (AMD EPYC, Intel Xeon).", "one route's r²SCAN+rVV10 relaxations and elastic bands in our DFT code, with starts and steps from PET-MAD, 3 runs (95 atoms): 999 to 1,565 s each on 4 vCPUs (AMD EPYC).", "a search for paths with PET-MAD, and its r²SCAN+rVV10 saddles in our DFT code (95 atoms): 1,036 s on 8 vCPUs (AMD EPYC).", "a search for paths with PET-MAD, and its r²SCAN+rVV10 saddles in our DFT code (95 atoms): 1,356 s on 16 vCPUs (Intel Xeon).", "r²SCAN+rVV10 single points in our DFT code, with a search for lower electronic states and Bader charges (95 atoms): 1,368 s on 8 vCPUs (AMD EPYC).", "the phases, bands and saddle relaxed again in r²SCAN, in our DFT code, with steps from PET-MAD (95 atoms): 2,133 s on 4 vCPUs (AMD EPYC).", "tighter r²SCAN relaxations of the phases in our DFT code (95 atoms): 495 s on 8 vCPUs (Intel Xeon).", "r²SCAN single points in our DFT code, with a search for lower electronic states (95 atoms): 337 s on 16 vCPUs (AMD EPYC).", "the phases, bands and saddle relaxed again in PBEsol, in our DFT code, with steps from PET-MAD (95 atoms): 1,325 s on 4 vCPUs (AMD EPYC).", "tighter PBEsol relaxations of the phases in our DFT code (95 atoms): 176 s on 8 vCPUs (AMD EPYC).", "PBEsol single points in our DFT code, with a search for lower electronic states (95 atoms): 139 s on 8 vCPUs (AMD EPYC).", "the phases, bands and saddle relaxed again in LDA, in our DFT code, with steps from PET-MAD (95 atoms): 2,052 s on 4 vCPUs (AMD EPYC).", "tighter LDA relaxations of the phases in our DFT code (95 atoms): 253 s on 8 vCPUs (Intel Xeon).", "LDA single points in our DFT code, with a search for lower electronic states (95 atoms): 84 s on 16 vCPUs (AMD EPYC).", "HSE06 single points in our DFT code, with a search for lower electronic states (95 atoms): 85 s on one H200.", "r²SCAN+rVV10 single points in our DFT code, with a search for lower electronic states and Berry phases (95 atoms): 833 s on 16 vCPUs (AMD EPYC).", "r²SCAN single points in our DFT code, with a search for lower electronic states and Berry phases (95 atoms): 842 s on 16 vCPUs (AMD EPYC).", "PBEsol single points in our DFT code, with a search for lower electronic states and Berry phases (95 atoms): 407 s on 16 vCPUs (Intel Xeon).", "LDA single points in our DFT code, with a search for lower electronic states and Berry phases (95 atoms): 198 s on 16 vCPUs (AMD EPYC).", "one route's r²SCAN+rVV10 relaxations and elastic bands in our DFT code, with starts and steps from PET-MAD (95 atoms): 555 s on 8 vCPUs (AMD EPYC).", "r²SCAN+rVV10 single points in our DFT code, with a search for lower electronic states (95 atoms): 111 s on 16 vCPUs (AMD EPYC).", "HSE06 single points in our DFT code, with a search for lower electronic states (95 atoms): 100 s on one H100."]}